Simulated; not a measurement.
{"formula": "VMoRh6", "space_group": "P-6m2", "property": "relaxed structure and formation energy", "method": {"name": "r²SCAN", "program": "dft", "known_error": "On alloys and other crystals with few anions or none in our tests, it missed measured formation enthalpies by 0.05 eV per atom and volumes by 1.5% on average. Its competing phases and elements may have used any of our builds. Put on one zero, their energies agreed within 0.13 meV per atom in nine of ten, but about one magnetic run in fifty ended in another state."}, "notes": ["A learned potential took the relaxation's first steps, and DFT finished it. No distortion of lower symmetry was looked for, except any that an order of spins or orbitals brings, so the crystal may be unstable against one.", "The hull is built from a list of measured and predicted phases of these elements, in the same method. Most of those were relaxed by a learned potential and then loosely by DFT, which in a few left the potential's cell as it was.", "In our tests the cohesive energies of 22 transition metals missed by 0.4 eV per atom on average, and a compound carries its elements' errors in proportion.", "The states at the Fermi level are averaged over about 0.1 eV.", "A label such as Rh1 counts that element's sites, in the structure's order.", "The formation energy is relative to bcc V, bcc Mo and fcc Rh.", "Our list of phases has no other structure of this formula, so none was compared."], "values": {"formation_energy_eV_per_atom": -0.345, "energy_above_hull_meV_per_atom": 0, "cohesive_energy_eV_per_atom": 5.71, "band_gap_eV": 0.0, "states_at_fermi_level_per_eV_per_atom": 0.62, "unenhanced_sommerfeld_coefficient_mJ_per_K2_per_mol_of_atoms": 1.45, "density_g_per_cm3": 11.57, "volume_Å3_per_atom": 13.72, "magnetic_order": "none", "dimensions_of_bonding": 3, "is_polar": false, "nearest_neighbours_Å": {"Mo–Rh": 2.66, "V–Rh": 2.66}, "neighbours": {"V": "12 Rh (6 at 2.66 and 6 at 2.71 Å) [anticuboctahedron]", "Mo": "12 Rh (6 at 2.66 and 6 at 2.71 Å) [anticuboctahedron]", "Rh1": "2 Mo at 2.66 Å, 8 Rh (4 at 2.66 and 4 at 2.71 Å) and 2 V at 2.71 Å [anticuboctahedron]", "Rh2": "2 V at 2.66 Å, 8 Rh (4 at 2.66, 2 at 2.70 and 2 at 2.73 Å) and 2 Mo at 2.71 Å [anticuboctahedron]"}, "shortest_distances_of_other_pairs_Å": {"V–Mo": 3.8}, "lowest_mixture_of_other_formulas": [{"formula": "MoRh3", "space_group": "P6_3/mmc", "share_of_atoms": 0.5, "formation_energy_eV_per_atom": -0.262, "structure_is_from": "the Materials Project"}, {"formula": "VRh3", "space_group": "P6_3/mmc", "share_of_atoms": 0.5, "formation_energy_eV_per_atom": -0.424, "structure_is_from": "the Materials Project"}], "energy_above_that_mixture_meV_per_atom": -2}, "structure": {"cell": {"a": 5.425, "c": 4.306}, "sites": [["V", "1a", 0, 0, 0], ["Mo", "1d", "1/3", "2/3", 0.5], ["Rh", "3j", 0.5001, 0.4999, 0], ["Rh", "3k", 0.8342, 0.1658, 0.5]], "relaxed_in": "r²SCAN", "before_relaxation": {"source": "a calculated one from the Open Quantum Materials Database", "space_group": "P-6m2", "cell": {"a": 5.452, "c": 4.33}, "sites": [["V", "1a", 0, 0, 0], ["Mo", "1d", "1/3", "2/3", 0.5], ["Rh", "3j", 0.5002, 0.4998, 0], ["Rh", "3k", 0.8345, 0.1655, 0.5]]}}, "notes_on_the_results": {"notes": ["The VRh₃ in the mixture lies 9 meV per atom below a measured form, which is in space group Pm-3m (COD 1523066).", "No lower state came from starting with parallel or opposed spins."]}, "run_times": {"relaxation_and_ground_state": ["The learned potential PET-OMat, first guess at the structure, which DFT may not use (8 atoms): 7 s on 4 vCPUs (Intel Xeon).", "r²SCAN single point, 10 runs (8 atoms): from 8 s (384 k-points, light settings) to 22 s (392 k-points, spin-polarised, light settings) on 4 vCPUs (AMD EPYC), summing to 2.6 min.", "r²SCAN single point, 2 runs (16 atoms, spin-polarised, light settings): 12 s (196 k-points) and 30 s (192 k-points) on 16 vCPUs (AMD EPYC).", "r²SCAN relaxation (8 atoms, 441 k-points, 6 steps): 19 s on 4 vCPUs (AMD EPYC).", "r²SCAN relaxation (8 atoms, 972 k-points, 4 steps): 11 s on 16 vCPUs (AMD EPYC).", "r²SCAN single point with band energies (8 atoms, 576 k-points, bands at 166 k-points): 28 s on 4 vCPUs (AMD EPYC).", "Together these used 28 vCPU-minutes."]}}